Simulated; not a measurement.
{"formula": "Fe2O3", "space_group": "R-3c", "property": "relaxed structure and ground state", "method": {"name": "r²SCAN+D4", "program": "dft", "in_general": "The crystal is relaxed with density functional theory in a plane-wave PAW code, using r²SCAN+D4, with spin. That is r²SCAN, a meta-GGA functional, with the D4 correction for dispersion forces. DFT starts from a learned potential's guess (PET-MAD or PET-OMat) where that lies near the starting structure, and from the starting structure too where the guess goes far. A few collinear magnetic orders are tried wherever a moment survives, and the relaxation keeps the starting symmetry unless such an order lowers it. All this is at 0 K, for perfectly ordered crystals, without zero-point energy, spin–orbit coupling or a Hubbard U. D4 adds an attraction between pairs of atoms, whose strength goes by their elements, their numbers of neighbours and their estimated charges, and a term for triples. For many elements the pairs' strength can change abruptly with the number of neighbours, which put steps of up to 40 meV per atom in the energies of their measured crystals as we scaled the cells. Such steps turned up with Be, Na, Mg, K, Ca, Cr, Mn, Fe, Co, Ni, Rb, Sr, Tc, Ru, Pd, In, Sn, Cs, Ba, Eu, Re, Os, Tl and Pb, though seldom with some of them. Smaller ones, of up to about 7 meV per atom, also turned up with some of the other elements, most often Mo and W."}, "notes": ["The dispersion term of r²SCAN+D4 can change abruptly with an atom's number of neighbours. As we scaled measured crystals' cells, this put steps of up to 39 meV per atom in the energies of some with Fe. We didn't check this crystal or its elements' references for such a step. One could make its cell and energy wrong."], "structure": {"cell": {"a": 4.997, "c": 13.718}, "sites": [["Fe", "12c", 0, 0, 0.1442], ["O", "18e", 0.3075, 0, 0.25]], "relaxed_in": "r²SCAN+D4", "starting_structure": "a measured one from the Crystallography Open Database", "before_relaxation": {"space_group": "R-3c", "cell": {"a": 5.036, "c": 13.747}, "sites": [["Fe", "12c", 0, 0, 0.1448], ["O", "18e", 0.3061, 0, 0.25]]}}, "values": {"volume_Å3_per_atom": 9.89, "density_g_per_cm3": 5.36, "formation_energy_eV_per_atom": -1.749, "band_gap_eV": 1.51, "least_direct_gap_eV": 1.52, "magnetic_order": "antiferromagnetic", "net_spin_moment_μB_per_formula_unit": 0.0, "largest_atomic_spin_moment_μB": 3.69}, "measured": ["Measured at an unlisted temperature: a = 5.036 Å and c = 13.747 Å (Maslen et al., Acta Crystallographica B, 1994; COD 2101167). The relaxed volume is 1.8% smaller. In the measured cell, the relaxed fractional coordinates put every atom within 0.01 Å of its measured place."], "notes_on_the_results": {"notes": ["Relaxed Fe₂O₃: space group R-3c, 10 atoms in the primitive cell, 9.89 Å³ per atom, 5.36 g/cm³", "Neighbours: Fe has 6 O (3 at 1.92 and 3 at 2.11 Å) [FeO₆ octahedron, angles 78 to 103°]. O has 4 Fe (2 at 1.92 and 2 at 2.11 Å). The shortest Fe–Fe distance is 2.90 Å.", "Formation energy: −1.749 eV per atom, from ferromagnetic bcc Fe (space group Im-3m) and O₂ molecules.", "Magnetism: antiferromagnetic, with no net moment. Spins are opposed in all of the Fe–Fe pairs at 2.90 Å and in none at 2.95 Å. The moments within atomic spheres, whose radii are about 0.4 of each atom's shortest bond and so grow with it, are Fe ±3.69 μB.", "This is the lowest state found from 13 collinear starts. On the structure relaxed from parallel spins, rougher runs with fewer k-points give the states these energies in meV per Fe, by the share of Fe–Fe pairs that are opposed: this order (all at 2.89 Å, none at 3.00 Å and all at 3.72 Å), −378; none at 2.89 Å, half at 3.00 Å and half at 3.72 Å, −282; none at 2.89 Å, 2/3 at 3.00 Å and 2/3 at 3.72 Å, −261; none at 2.89 Å, all at 3.00 Å and all at 3.72 Å, −231; parallel, 0. With each relaxed and with the full k-points, this state lies 407 meV per Fe below parallel spins. The list leaves out further states, from −214 up.", "Band gap (r²SCAN+D4): 1.51 eV, indirect, from a point near k = (0.15, 0.42, 0.11) to a point near k = (0.29, 0.29, 0.67). The least direct gap is 1.52 eV, at a point near k = (0.15, 0.42, 0.11). Here k is in the reciprocal axes of the conventional cell."]}, "run_times": {"this_calculation": ["r²SCAN+D4 single point, 18 runs: from 5 s (10 atoms, 128 k-points, spin-polarised, light settings) to 24 s (10 atoms, 8×8×8 k-mesh, spin-polarised) on 4 vCPUs (Intel Xeon), summing to 3.1 min.", "r²SCAN+D4 relaxation, 2 runs (10 atoms, spin-polarised): 6 s (108 k-points, 7 steps) and 7 s (6×6×6 k-mesh, 5 steps) on 16 vCPUs (Intel Xeon).", "r²SCAN+D4 single point with band energies, 3 runs (10 atoms, 432 k-points, spin-polarised): from 7 s (bands at 38 k-points) to 9 s (bands at 142 k-points) on 16 vCPUs, summing to 24 s.", "Together these used 22 vCPU-minutes."]}}